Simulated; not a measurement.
{"formula": "Ta2AlC", "space_group": "P6_3/mmc", "property": "the elastic constants, and the bulk, shear and Young's moduli, in HSE06", "method": {"name": "small strains in HSE06, starting from the crystal as relaxed in HSE06", "program": "dft", "run_in": "HSE06", "as_run": ["The DFT code strained the relaxed crystal in HSE06. Its stresses are corrected for a coarse k-mesh by runs of r²SCAN. r²SCAN has next to no gap there, so that correction is rough."], "in_general": "The crystal is relaxed in HSE06, with D3 dispersion if its ground state is in HSE06+D3 or has layers, chains or molecules, and strained slightly along each independent direction, in its magnetic order. Each cell's atoms are relaxed on a coarse k-mesh, and r²SCAN's change of stress on a fine one corrects for that, except in magnetic, correlated or nearly gapless insulators. The moduli are Hill's means at 0 K. The DFT code relaxes the crystal and each strained cell's atoms, and gives the stresses. Our own scripts combine them and fit the constants.", "caveats": ["Those differ slightly, which adds to the error of any difference between the runs, and can by itself fail a check."]}, "caution": "Some of these results are doubtful; see the notes after them.", "values": {"bulk_modulus_in_HSE06_in_GPa": 206, "shear_modulus_in_HSE06_in_GPa": 129, "Young's_modulus_in_HSE06_in_GPa": 320}, "structure": {"cell": {"a": 3.081, "c": 13.857}, "sites": [["Ta", "4f", "1/3", "2/3", 0.5896], ["Al", "2c", "1/3", "2/3", 0.25], ["C", "2a", 0, 0, 0]], "relaxed_in": "HSE06", "starting_structure": "a calculated one from the Materials Project"}, "notes_on_the_results": {"notes": ["The DFT code strained the relaxed crystal in HSE06. Its stresses are corrected for a coarse k-mesh by runs of r²SCAN. r²SCAN has next to no gap there, so that correction is rough.", "Elastic constants in GPa (atoms relaxed under strains of about 2%, x along a and y in the plane of a and b): C₁₁ = 351, C₁₂ = 134, C₁₃ = 132, C₃₃ = 353, C₄₄ = 166.", "A polycrystal, by Hill's mean: bulk modulus 206 GPa, shear modulus 129 GPa, Young's modulus 320 GPa, Poisson's ratio 0.24.", "With 162 k-points on the coarse mesh in place of 128, the bulk and shear moduli are 206 and 129 GPa, and single strains' stiffnesses move by up to 3%.", "Held at the hybrid's lattice and not its own, and with its atoms relaxed, r²SCAN gives a bulk modulus of 209 GPa and a shear modulus of 130 GPa."], "on_the_method": {"caveats": ["With 162 k-points on the coarse mesh in place of 128, the bulk and shear moduli are 206 and 129 GPa, and single strains' stiffnesses move by up to 3%."]}}, "run_times": {"this_calculation": ["r²SCAN relaxation in a fixed cell for the elastic constants, 5 runs (8 atoms, 2,420 k-points): from 5 s (1 step) to 44 s (5 steps) on 16 vCPUs (AMD EPYC), summing to 1.8 min.", "HSE06 relaxation in a fixed cell for the elastic constants, 4 runs (8 atoms, 128 k-points): from 32 s (3 steps) to 1.9 min (5 steps) on 16 vCPUs, summing to 5.5 min.", "r²SCAN single point for the elastic constants, 8 runs (8 atoms): from 3 s to 5 s (both of those: 128 k-points) on 4 vCPUs (AMD EPYC), summing to 31 s.", "r²SCAN single point for the elastic constants, 2 runs (8 atoms, 2,420 k-points): 7 to 8 s each on 4 vCPUs (AMD EPYC).", "r²SCAN single point for the elastic constants, 2 runs (8 atoms, 2,420 k-points): 9 to 27 s each on 16 vCPUs.", "HSE06 single point for the elastic constants, 4 runs (8 atoms, 162 k-points): 29 to 61 s each on 16 vCPUs (AMD EPYC), summing to 3.0 min.", "Together these used 3.0 vCPU-hours."]}}